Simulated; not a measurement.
{"property": "hyperfine couplings of a paramagnetic defect, as ESR and ENDOR would see them", "host": "Hf₀.₅Zr₀.₅O₂ in hafnia's polar orthorhombic form, with Hf and Zr in alternate (001) planes", "formula": "HfZrO4", "defect": "Ga on a site of Hf next to N on a site of O", "symbol": "Ga_Hf–N_O", "charge": -1, "spin_S": "1/2", "lies_on": "site 2 of O's 4 kinds (2 Hf and 1 Zr at a mean 2.11 Å in the crystal)", "method": "Every coupling is calculated by DFT, and not measured, in the plane-wave PAW program VASP 6.6.1 (a patched build), with the tensors as in Szász, Hornos, Marsman and Gali (Phys. Rev. B 88, 075202). Each is under its method's name: the screened hybrid HSE06; DD-PBE0, an unscreened hybrid with a share of 1/ε∞ = 0.205 of exact exchange (with ε∞ from r²SCAN in our DFT code); the meta-GGA r²SCAN; or the GGA PBEsol. With less exact exchange a trapped carrier tends to spread further. The cell has 144 sites, on r²SCAN's lattice from our DFT code, with the Γ point alone, a cutoff of 405 eV and the PAW files Ga_d_GW, Hf_sv, N, O and Zr_sv_GW. The starting structure and the spin came from an earlier search over sites, shapes and spins, in r²SCAN and HSE06 in our DFT code. HSE06 relaxed it at that spin, aiming at forces under 0.05 eV/Å. Each method was then made self-consistent at that one structure and spin, from HSE06's orbitals. The contact term includes VASP's perturbative term for the core's polarisation at N and O, which VASP finds with a GGA's potential in every method. It leaves out the frozen core's polarisation at Ga, Hf and Zr. No quadrupole coupling is given for Hf, as the field gradient there depends too much on the PAW file or on spin–orbit coupling. The calculation is scalar-relativistic, with no spin–orbit coupling, and so has no g shift and no orbital term. It has no vibrations either. Nuclear spins, moments and abundances are from EasySpin's table, after Stone (IAEA INDC(NDS)-0658 and 0650).", "lab_check": "For nuclei other than transition-metal guests' own, the method passed its check against 73 measured couplings of 45 centres: HSE06's median error in a coupling's size was 7%, with 65 within 30%. DD-PBE0's was 7%, r²SCAN's 10% and PBEsol's 19%. HSE06's median error in 16 measured quadrupole couplings' sizes was 8%, and 58 of 71 centres had the point group of their source's model. Signs weren't checked, and many of the measured values were read from abstracts or from others' tables. Another 8 measured centres have no finished calculation.", "known_error": "In tests in HSE06 on a few centres, the largest coupling of the atom with the most spin changed by up to 7% in a cell twice as large (5 centres, in SiC, AlN, Si₃N₄ and HfO₂), by up to 3% with a higher cutoff and finer grids (9 centres), and by under 1% when relaxed further (10). In the first two of those tests, weaker couplings changed by up to 11% and 6%. All of those were at the Γ point. For five more centres in smaller cells of InGaZnO₄, In₂O₃ and ZnO, three of them at a mean-value point, the higher cutoff and finer grids changed none by over 4%. In narrower gaps the spin reaches further, and the errors are larger: for Se⁺ in Si, in PBEsol, 512 sites on a mesh changed the nearest Si's coupling by about 20%, and a weaker one by over a factor of two. Each PAW file was tested on a few small radicals or free ions, against all-electron X2C in PySCF in the same functional, with the coupling's operator by our own code. Each isotope below has VASP's error in a for the worst test with s-like spin, and for the worst with pure p or d spin, whose a comes from polarisation alone, where there was such a test. Those errors are percentages of the all-electron HSE06 value, and a positive one lies on the side away from zero. With p or d spin, much of r²SCAN's and PBEsol's difference from HSE06 in a is this error in the core's treatment, so b and the atoms' spins compare the functionals more fairly. The field gradients weren't tested in that way. Quadrupole couplings of B, Zn, Ga, Ge and In may be somewhat off. Searching 61 defects again, with three times the random moves, found a lower state at 7 of their 183 stable charges (4%).", "definitions": "Couplings are for H = S·A·I, with the state's whole spin S, and include the sign of the isotope's magnetic moment. The isotropic part a is the contact term. The axial part b is half of the dipolar principal value of largest size, so an axial tensor has a + 2b along its axis and a − b across it. At g = 2, 28.0 MHz splits a line by 1 mT. Vzz is the electric field gradient's principal value of largest size, and η is |Vxx − Vyy|/|Vzz|. In the methods other than HSE06, b and Vzz are from the principal values whose axes lie nearest to HSE06's. An atom's spin is the net spin, in electrons, of all the space that is nearer to it than to any other atom, so a vacancy's is shared among its neighbours. The parts by angular momentum are those within its PAW sphere, which misses much of a diffuse orbital and can take in some of a neighbour's. Places are in Å from the defect's middle. They and the axes are in the Cartesian frame of the primitive cell below. A small v is a vacancy.", "notes": ["In the search this charge was never the lowest, at any Fermi level in the gap, so it would be seen only out of equilibrium, as after light or irradiation.", "A small a of Zr is rough, and wasn't used in finding the point group. The couplings were calculated with VASP's fine grid doubled. "], "structure_in_HSE06": {"in_words": "One Ga lies on a 7-fold site of Hf, with 1 N at 1.95 Å and 5 O at 2.00 to 2.15 Å. One N lies on a 3-fold site of O, with 1 Ga at 1.95 Å, 1 Hf at 2.22 Å, 1 Zr at 2.25 Å and 5 O at 2.66 to 2.87 Å. Those two atoms are 1.95 Å apart.", "atoms_as_element_x_y_z_spin": ["Ga 0.50 -0.72 0.43 -0.01", "N -0.50 0.72 -0.43 0.88", "O 0.92 0.22 2.14 0.01", "O -0.95 -1.77 1.44 0.00", "O 2.16 0.24 -0.43 0.02", "O 1.37 -2.10 -0.95 0.00", "O 1.67 -2.14 1.56 0.00", "Hf -2.25 1.89 0.30 -0.01", "Zr 0.06 1.86 -2.28 -0.01", "O -1.21 3.22 -0.98 0.01", "O -3.13 0.22 -0.46 0.04", "O -1.37 -1.96 -1.13 0.02", "O -1.71 0.90 -3.01 0.02", "O -1.76 0.94 2.14 0.00", "O 1.41 2.89 -0.99 0.02"]}, "spin_on_all_atoms_by_element": {"HSE06": {"Ga": -0.01, "Hf": -0.01, "N": 0.88, "O": 0.14, "Zr": -0.01}, "DD-PBE0": {"Ga": -0.01, "Hf": 0.0, "N": 0.87, "O": 0.15, "Zr": -0.01}, "r²SCAN": {"Ga": -0.01, "Hf": -0.01, "N": 0.86, "O": 0.16, "Zr": -0.01}, "PBEsol": {"Ga": -0.01, "Hf": 0.0, "N": 0.8, "O": 0.21, "Zr": -0.01}}, "isotopes": {"⁶⁹Ga": {"I": "3/2", "γ/2π_MHz/T": 10.248, "Q_barn": 0.171, "natural_abundance_percent": 60.108, "tests_on_radicals": {"with s-like spin": {"all_electron_a_in_HSE06_MHz": 1783, "VASP's_error_percent": {"HSE06": -1, "r²SCAN": -3, "PBEsol": 0}}, "with pure p spin": {"all_electron_a_in_HSE06_MHz": -310, "VASP's_error_percent": {"HSE06": 22, "r²SCAN": 31, "PBEsol": 5}}, "VASP's_error_in_b_in_HSE06_percent": -2}}, "¹⁴N": {"I": "1", "γ/2π_MHz/T": 3.078, "Q_barn": 0.02044, "natural_abundance_percent": 99.632, "tests_on_radicals": {"with s-like spin": {"all_electron_a_in_HSE06_MHz": 127, "VASP's_error_percent": {"HSE06": 2, "r²SCAN": 13, "PBEsol": 5}}, "with pure p spin": {"all_electron_a_in_HSE06_MHz": 26.2, "VASP's_error_percent": {"HSE06": 6, "r²SCAN": 67, "PBEsol": 22}}, "VASP's_error_in_b_in_HSE06_percent": 3}}, "¹⁷O": {"I": "5/2", "γ/2π_MHz/T": -5.774, "Q_barn": -0.0256, "natural_abundance_percent": 0.038, "tests_on_radicals": {"with s-like spin": {"all_electron_a_in_HSE06_MHz": -275, "VASP's_error_percent": {"HSE06": 3, "r²SCAN": 15, "PBEsol": 6}}, "with pure p spin": {"all_electron_a_in_HSE06_MHz": -58.8, "VASP's_error_percent": {"HSE06": 5, "r²SCAN": 69, "PBEsol": 19}}, "VASP's_error_in_b_in_HSE06_percent": 2}}, "¹⁷⁷Hf": {"I": "7/2", "γ/2π_MHz/T": 1.728, "Q_barn": 3.37, "natural_abundance_percent": 18.6, "tests_on_radicals": {"with pure d spin": "none", "with s-like spin": {"all_electron_a_in_HSE06_MHz": 511, "VASP's_error_percent": {"HSE06": 10, "r²SCAN": 10, "PBEsol": 12}}, "VASP's_error_in_b_in_HSE06_percent": -7}}, "⁹¹Zr": {"I": "5/2", "γ/2π_MHz/T": -3.975, "Q_barn": -0.176, "natural_abundance_percent": 11.22, "tests_on_radicals": {"with pure d spin": {"all_electron_a_in_HSE06_MHz": 241, "VASP's_error_percent": {"HSE06": 16, "r²SCAN": 58}}, "with s-like spin": {"all_electron_a_in_HSE06_MHz": -255, "VASP's_error_percent": {"HSE06": -12, "r²SCAN": -9, "PBEsol": -10}}, "VASP's_error_in_b_in_HSE06_percent": 0}}}, "about_the_shells": "No symmetry was imposed on the runs. The approximate point group has those of the crystal's operations that keep the nearby atoms within 0.07 Å (0.2 Å in a flexible network, if its bonds match), and the main spins and their couplings within 15%, in HSE06 or on a mesh if one was run. Spins and tensors are averaged over it, since the supercell and its k-point often have less symmetry than the defect. Where they split like nuclei by more than that, the group found is too low. A shell is the nuclei of one element that lie about as far from the defect's middle and whose principal values match within about 5% of the largest, by symmetry or by chance. Its values are their mean, and its place, neighbours and axis are those of one of them. Only the defect's own atoms, those with the most spin and the most strongly coupled are given, and none that lies nearly as close to the defect's image in the next cell. The values are for one frozen structure, whose spin can be gathered on fewer atoms than ESR finds. A real centre that hops or tunnels between like distortions shows their average, and one on another of the host's sites may differ.", "approximate_point_group": "C1", "shells": [{"nucleus": "⁶⁹Ga", "count": 1, "role": "the defect's own", "place_Å": "0.50 -0.72 0.43", "from_the_nearest_atom_with_the_most_spin_Å": 1.95, "neighbours": "1 N at 1.95 Å and 5 O at 2.00 to 2.15 Å", "spin_on_each_atom": {"HSE06": -0.006, "DD-PBE0": -0.005, "r²SCAN": -0.008, "PBEsol": -0.005}, "spin_in_its_sphere_in_HSE06": {"s": -0.009, "p": -0.007, "d": 0.005}, "isotropic_a_MHz": {"HSE06": -170, "DD-PBE0": -167, "r²SCAN": -176, "PBEsol": -166}, "axial_b_MHz": {"HSE06": 2.67, "DD-PBE0": 2.62, "r²SCAN": 2.76, "PBEsol": 2.44}, "principal_values_in_HSE06_MHz": [-174, -172, -165], "axis_of_b_in_HSE06": "0.31 0.92 0.23", "quadrupole_coupling_eQVzz/h_MHz": {"HSE06": -27.2, "DD-PBE0": -27.1, "r²SCAN": -26.7, "PBEsol": -25.8}, "η_in_HSE06": 0.46}, {"nucleus": "¹⁴N", "count": 1, "role": "the defect's own and the one with the most spin in HSE06", "place_Å": "-0.50 0.72 -0.43", "neighbours": "1 Ga at 1.95 Å, 1 Hf at 2.22 Å and 1 Zr at 2.25 Å", "spin_on_each_atom": {"HSE06": 0.876, "DD-PBE0": 0.868, "r²SCAN": 0.862, "PBEsol": 0.801}, "spin_in_its_sphere_in_HSE06": {"s": 0.02, "p": 0.546}, "isotropic_a_MHz": {"HSE06": 24.4, "DD-PBE0": 23.1, "r²SCAN": 50.5, "PBEsol": 19.5}, "core's_part_of_a_in_HSE06_MHz": -39.4, "axial_b_MHz": {"HSE06": 38.4, "DD-PBE0": 38.2, "r²SCAN": 38.5, "PBEsol": 35.0}, "principal_values_in_HSE06_MHz": [101, -14.1, -13.9], "axis_of_b_in_HSE06": "0.73 0.58 0.35", "quadrupole_coupling_eQVzz/h_MHz": {"HSE06": 5.35, "DD-PBE0": 5.32, "r²SCAN": 5.22, "PBEsol": 4.9}, "η_in_HSE06": 0.47}, {"nucleus": "¹⁷O", "count": 1, "place_Å": "-3.13 0.22 -0.46", "from_the_nearest_atom_with_the_most_spin_Å": 2.68, "neighbours": "2 Hf at 2.03 to 2.16 Å and 1 Zr at 2.16 Å", "spin_on_each_atom": {"HSE06": 0.043, "DD-PBE0": 0.045, "r²SCAN": 0.049, "PBEsol": 0.061}, "spin_in_its_sphere_in_HSE06": {"s": 0.002, "p": 0.037}, "isotropic_a_MHz": {"HSE06": -15.5, "DD-PBE0": -15.0, "r²SCAN": -18.1, "PBEsol": -13.0}, "core's_part_of_a_in_HSE06_MHz": 6.06, "axial_b_MHz": {"HSE06": -7.49, "DD-PBE0": -7.76, "r²SCAN": -8.43, "PBEsol": -9.83}, "principal_values_in_HSE06_MHz": [-30.5, -8.03, -7.93], "axis_of_b_in_HSE06": "1.00 -0.08 -0.03", "quadrupole_coupling_eQVzz/h_MHz": {"HSE06": 1.6, "DD-PBE0": 1.55, "r²SCAN": 1.45, "PBEsol": 1.38}, "η_in_HSE06": 0.51}, {"nucleus": "¹⁷⁷Hf", "count": 1, "place_Å": "-2.25 1.89 0.30", "from_the_nearest_atom_with_the_most_spin_Å": 2.22, "neighbours": "6 O at 2.03 to 2.29 Å and 1 N at 2.22 Å", "spin_on_each_atom": {"HSE06": -0.007, "DD-PBE0": -0.007, "r²SCAN": -0.009, "PBEsol": -0.006}, "spin_in_its_sphere_in_HSE06": {"s": -0.001, "p": -0.001, "d": -0.009}, "isotropic_a_MHz": {"HSE06": -20.0, "DD-PBE0": -19.3, "r²SCAN": -21.7, "PBEsol": -16.6}, "axial_b_MHz": {"HSE06": -0.76, "DD-PBE0": -0.74, "r²SCAN": -0.78, "PBEsol": -0.61}, "principal_values_in_HSE06_MHz": [-21.5, -19.7, -18.8], "axis_of_b_in_HSE06": "0.88 -0.47 0.03"}, {"nucleus": "¹⁷O", "count": 1, "place_Å": "-1.71 0.90 -3.01", "from_the_nearest_atom_with_the_most_spin_Å": 2.86, "neighbours": "2 Zr at 2.05 to 2.15 Å and 1 Hf at 2.13 Å", "spin_on_each_atom": {"HSE06": 0.02, "DD-PBE0": 0.021, "r²SCAN": 0.021, "PBEsol": 0.026}, "spin_in_its_sphere_in_HSE06": {"s": 0.001, "p": 0.017}, "isotropic_a_MHz": {"HSE06": -8.4, "DD-PBE0": -8.25, "r²SCAN": -9.42, "PBEsol": -7.76}, "core's_part_of_a_in_HSE06_MHz": 2.73, "axial_b_MHz": {"HSE06": -3.6, "DD-PBE0": -3.69, "r²SCAN": -3.89, "PBEsol": -4.28}, "principal_values_in_HSE06_MHz": [-15.6, -4.85, -4.76], "axis_of_b_in_HSE06": "0.34 -0.03 0.94", "quadrupole_coupling_eQVzz/h_MHz": {"HSE06": 1.84, "DD-PBE0": 1.8, "r²SCAN": 1.71, "PBEsol": 1.62}, "η_in_HSE06": 0.8}, {"nucleus": "¹⁷O", "count": 1, "place_Å": "2.16 0.24 -0.43", "from_the_nearest_atom_with_the_most_spin_Å": 2.7, "neighbours": "1 Hf at 2.00 Å, 1 Ga at 2.10 Å and 1 Zr at 2.11 Å", "spin_on_each_atom": {"HSE06": 0.019, "DD-PBE0": 0.02, "r²SCAN": 0.022, "PBEsol": 0.031}, "spin_in_its_sphere_in_HSE06": {"s": 0.001, "p": 0.016}, "isotropic_a_MHz": {"HSE06": -5.64, "DD-PBE0": -5.56, "r²SCAN": -6.66, "PBEsol": -4.93}, "core's_part_of_a_in_HSE06_MHz": 2.59, "axial_b_MHz": {"HSE06": -3.59, "DD-PBE0": -3.76, "r²SCAN": -4.24, "PBEsol": -5.29}, "principal_values_in_HSE06_MHz": [-12.8, -2.19, -1.93], "axis_of_b_in_HSE06": "0.93 -0.38 -0.03", "quadrupole_coupling_eQVzz/h_MHz": {"HSE06": -1.86, "DD-PBE0": -1.85, "r²SCAN": -1.82, "PBEsol": -1.71}, "η_in_HSE06": 0.96}, {"nucleus": "¹⁷O", "count": 1, "place_Å": "-1.37 -1.96 -1.13", "from_the_nearest_atom_with_the_most_spin_Å": 2.91, "neighbours": "1 Hf at 2.03 Å and 2 Zr at 2.03 to 2.13 Å", "spin_on_each_atom": {"HSE06": 0.016, "DD-PBE0": 0.017, "r²SCAN": 0.017, "PBEsol": 0.02}, "spin_in_its_sphere_in_HSE06": {"s": 0.001, "p": 0.012}, "isotropic_a_MHz": {"HSE06": -6.8, "DD-PBE0": -6.6, "r²SCAN": -7.63, "PBEsol": -5.33}, "core's_part_of_a_in_HSE06_MHz": 2.02, "axial_b_MHz": {"HSE06": -2.79, "DD-PBE0": -2.85, "r²SCAN": -3.04, "PBEsol": -3.23}, "principal_values_in_HSE06_MHz": [-12.4, -4.05, -3.97], "axis_of_b_in_HSE06": "0.41 0.89 0.20", "quadrupole_coupling_eQVzz/h_MHz": {"HSE06": -0.92, "DD-PBE0": -0.94, "r²SCAN": -1.0, "PBEsol": -1.03}, "η_in_HSE06": 0.83}, {"nucleus": "⁹¹Zr", "count": 1, "place_Å": "0.06 1.86 -2.28", "from_the_nearest_atom_with_the_most_spin_Å": 2.25, "neighbours": "6 O at 2.02 to 2.31 Å and 1 N at 2.25 Å", "spin_on_each_atom": {"HSE06": -0.006, "DD-PBE0": -0.005, "r²SCAN": -0.007, "PBEsol": -0.004}, "spin_in_its_sphere_in_HSE06": {"s": -0.003, "d": -0.007, "f": 0.001}, "isotropic_a_MHz": {"HSE06": 10.1, "DD-PBE0": 9.36, "r²SCAN": 10.7, "PBEsol": 7.41}, "axial_b_MHz": {"HSE06": -0.73, "DD-PBE0": -0.74, "r²SCAN": -0.75, "PBEsol": -0.77}, "principal_values_in_HSE06_MHz": [11.2, 10.5, 8.67], "axis_of_b_in_HSE06": "0.30 -0.15 0.94", "quadrupole_coupling_eQVzz/h_MHz": {"HSE06": 24.1, "DD-PBE0": 24.0, "r²SCAN": 23.8, "PBEsol": 23.2}, "η_in_HSE06": 0.63}], "agreement_between_methods": {"about": "Each is against HSE06. The overlap is 1 − Σ|s − s′|/Σ(|s| + |s′|) over all atoms, and is 1 where their spins are the same. The counts and the mean are over the shells above that have a principal value of 5 MHz or more in HSE06, and the mean is of the changes' sizes, in the principal value whose axis lies nearest to that of HSE06's largest. DD-PBE0 has nearly HSE06's share of exact exchange in this host, so their agreement is little test.", "DD-PBE0": {"overlap_of_the_atoms'_spins": 0.99, "shells_with_the_same_sign_of_a": "8 of 8", "same_strongest_shell": true, "mean_change_in_the_largest_principal_value_percent": 2}, "r²SCAN": {"overlap_of_the_atoms'_spins": 0.98, "shells_with_the_same_sign_of_a": "8 of 8", "same_strongest_shell": true, "mean_change_in_the_largest_principal_value_percent": 12}, "PBEsol": {"overlap_of_the_atoms'_spins": 0.93, "shells_with_the_same_sign_of_a": "8 of 8", "same_strongest_shell": true, "mean_change_in_the_largest_principal_value_percent": 12}}, "host_crystal": {"space_group": "Pc", "primitive_cell_Å": ["0.0000 5.0511 0.0000", "-0.0077 0.0000 5.0781", "5.2654 0.0000 -0.0080"], "supercell_matrix": [[-2, 1, -1], [1, -2, -1], [-1, -2, 1]], "nearest_image_Å": 12.5}, "run_times": ["a rough start in PBEsol or PBEsol+U, an HSE06 relaxation, and the couplings in HSE06 and then in the three other methods, in VASP (144 atoms): 10,474 s on 16 vCPUs (Intel Xeon)."]}